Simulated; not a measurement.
{"material": "amorphous Sb₃₄As₂₃Se₄₃", "nominal_atomic_percent": {"As": 23.0, "Sb": 34.0, "Se": 43.0}, "how_its_cells_were_made": "A learned potential (a NEP) cooled 6 melts of about 100 atoms (starting temperature 1200 K) at 0.7 K/ps, under 0.3 GPa, and another, PET-MAD, annealed them. VASP, in r²SCAN+rVV10 without spin, then relaxed each glass's atoms and volume at 0 K. The melts were cooled under a load, which was chosen to bring six trial glasses near their measured densities. So fast a quench leaves more disorder than a real glass has, and the composition may really crystallise or unmix.", "cell": "Number 1 of 6. One cell's values scatter about the glass's.", "atoms_in_the_cell": {"As": 23, "Sb": 33, "Se": 42}, "structure": {"method": "A learned potential's quench, last relaxed in r²SCAN+rVV10 by our DFT code.", "cubic_cell_side_angstrom": 14.236, "positions_angstrom": {"As": [[11.06, 5.54, 1.11], [9.3, 11.49, 7.23], [6.24, 0.26, 10.52], [5.03, 1.6, 0.12], [5.29, 5.46, 7.75], [9.58, 8.64, 5.36], [0.99, 14.17, 1.37], [0.68, 2.14, 6.51], [10.04, 9.19, 7.72], [14.08, 1.64, 2.71], [13.14, 3.78, 6.69], [3.3, 2.86, 1.45], [13.41, 9.96, 6.37], [4.08, 9.06, 2.3], [9.59, 12.1, 9.59], [13.34, 6.5, 0.88], [1.64, 1.75, 14.08], [12.73, 7.28, 12.8], [2.93, 1.53, 3.51], [4.16, 4.45, 11.1], [6.02, 5.74, 10.13], [13.33, 13.26, 0.05], [11.56, 11.63, 6.1]], "Sb": [[5.44, 9.91, 6.84], [14.06, 11.04, 8.72], [2.46, 3.6, 5.13], [2.83, 6.73, 11.56], [6.63, 9.51, 3.04], [5.62, 13.42, 8.09], [11.57, 1.64, 1.84], [1.13, 0.5, 9.13], [2.69, 10.14, 5.78], [7.36, 10.69, 10.27], [4.89, 8.83, 13.98], [13.3, 7.29, 6.74], [13.24, 8.39, 2.9], [10.03, 2.92, 12.7], [2.9, 11.38, 1.81], [6.22, 5.25, 2.42], [9.64, 11.2, 13.36], [9.37, 7.37, 2.2], [9.56, 5.34, 9.51], [0.58, 4.68, 3.19], [2.88, 10.46, 10.9], [2.94, 3.9, 8.79], [6.56, 7.25, 6.18], [8.84, 2.3, 3.63], [6.87, 3.21, 7.53], [8.79, 0.4, 9.58], [13.53, 10.61, 13.73], [5.2, 0.56, 4.64], [13.66, 4.92, 9.64], [11.25, 1.92, 7.52], [12.57, 14.05, 11.76], [13.88, 0.18, 4.93], [7.83, 13.85, 1.1]], "Se": [[2.92, 12.26, 4.32], [10.53, 10.55, 4.23], [6.53, 11.27, 4.91], [9.62, 0.37, 12.31], [6.42, 2.99, 4.75], [11.47, 13.28, 1.54], [2.44, 9.66, 13.36], [2.22, 11.7, 7.82], [11.36, 0.68, 5.22], [8.0, 2.51, 1.23], [11.89, 11.47, 11.66], [7.49, 11.06, 1.11], [4.78, 6.5, 4.19], [0.92, 7.13, 4.17], [7.35, 6.9, 0.6], [1.23, 2.66, 10.54], [11.2, 6.86, 5.18], [6.31, 12.55, 11.89], [7.5, 3.79, 10.41], [4.17, 6.34, 13.85], [0.32, 10.6, 2.24], [11.23, 3.35, 10.36], [8.61, 13.89, 3.55], [12.57, 4.02, 4.33], [8.12, 8.03, 8.6], [0.88, 13.27, 11.37], [3.4, 0.64, 12.87], [12.4, 2.54, 13.78], [1.65, 6.16, 8.71], [12.81, 0.03, 8.63], [11.28, 9.78, 0.58], [12.08, 7.01, 9.14], [5.27, 13.94, 1.6], [10.54, 6.23, 13.07], [14.09, 5.37, 12.21], [9.19, 4.44, 7.05], [7.73, 0.11, 6.95], [8.46, 5.49, 3.78], [8.66, 9.24, 12.0], [4.53, 8.5, 10.4], [4.08, 1.05, 7.06], [0.68, 9.17, 10.3]]}}, "density": {"method": "The volume that VASP's r²SCAN+rVV10 gave after the learned potential's quench.", "known_error": "It was about 4% under the measured density in 32 chalcogenide glasses and films.", "g_per_cm3": 5.21}, "thermal_conductivity": {"method": "Calculated by the harmonic theory of Allen and Feldman, in r²SCAN+rVV10 without spin, by our plane-wave PAW DFT code. That relaxed the cell's atoms again at its volume, to 0.003 eV/Å, and found its force constants by perturbation theory, at 300 eV and Γ. They were interpolated to 4×4×4 wavevectors, with the long-ranged forces of the Born charges. A mode's diffusivity sums its couplings to the others by the heat flux, and we gave that sum's delta function a Gaussian's standard deviation of 0.37 meV, which is four spacings of the lower half of the modes. The modes have Bose–Einstein statistics, and the structure is frozen at every temperature. Anharmonicity, the long free paths of sound waves, any electrons' heat and a film's interfaces are left out.", "known_error": "It usually reads low, and it failed its check on changes. For about 35 chalcogenide glasses and films at room temperature, it gave a median of about 0.75 of the measured value, and 0.6 to 1.15 for eight in ten. Most bulk selenides read about 0.7, as did Ge₂Sb₂Te₅, the best-measured film, while one laboratory's films and two Te-rich glasses mostly read high. It followed the changes among bulk Ge–Ga–Se glasses, but among like tellurides it did worse than assuming none. Other temperatures are unchecked, and many such glasses soften or crystallise below 600 K.", "at_300_k_w_per_m_k": 0.169, "along_x_y_and_z_at_300_k_w_per_m_k": [0.175, 0.157, 0.176], "by_temperature_w_per_m_k": {"100 K": 0.153, "150 K": 0.163, "200 K": 0.166, "250 K": 0.168, "300 K": 0.169, "400 K": 0.17, "500 K": 0.171, "600 K": 0.171}}, "dielectric_response": {"method": "Perturbation theory in r²SCAN+rVV10 by our DFT code, on one shifted k-point, with the ions' part from the harmonic modes at Γ. One soft mode can dominate that part in a cell.", "known_error": "These weren't checked against measurements, and defect levels in a quenched cell's gap can inflate them. In 99 chalcogenide cells the electronic constant was a median 6% above that of a method in VASP, and the static one 9%. In this cell, the program warned that the k-points may be too few for this response.", "electronic_dielectric_constant": 13.1, "static_dielectric_constant": 27.9, "mean_born_charges_e": {"As": 0.05, "Sb": 2.77, "Se": -2.21}}, "run_times": ["r²SCAN+rVV10 relaxation, perturbation theory with a field and Allen–Feldman sums in our DFT code (98 atoms): 944 s on 16 vCPUs (AMD EPYC)."]}